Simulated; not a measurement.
{"formula": "CuHg2NiF8", "space_group": "P-1", "property": "orbital make-up of the electronic states", "method": {"name": "r²SCAN+U (U = 3 eV on Cu and 2.4 eV on Ni), with Löwdin's projections of the states", "program": "our DFT code", "known_error": "In our tests on eleven compounds of Cr to Ni, VASP's U, which acts on other orbitals than our DFT code's, gave the d states 1 to 9 points more of the valence edge, in one made the lowest empty state another band's, and moved the d states' centre up by up to 0.4 eV and the anion's p down by up to 0.6 in the five where those were compared, while another choice of orbitals often changes a share by 10 to 60% of itself."}, "notes": ["Our DFT code projects the states on free atoms' orbitals, made orthogonal by Löwdin's method, and our own script averages over energy, so counts and shares are approximate.", "A shell's centre is the mean energy of the middle 80% of its filled states, over all its element's atoms, and its marks are the means around their 10% and 90% points. Its count includes its share of the bonds, so a formally empty shell has one too.", "What a shell has below the lowest energy that is counted, as in the 2s bands of N, O and F, is left out, so its count can be short.", "Energies are from the valence-band top, and states are counted down to −12 eV, or −17 for Hg 5d. A shell may have gaps between its marks, so its centre is a mean and needn't be a level. Weight in a distant band can pull a mark far out, and the centre too.", "The U lowers the filled states of the shell that it acts on and raises the empty ones, so these figures depend on its size.", "The shares of the highest filled and the lowest empty state are means over any states that are degenerate with them. Those within 0.3 eV can differ, since a flatter band nearby can outweigh that state.", "These states are calculated without spin–orbit coupling, which would split Hg 5d.", "The remaining notes are on the crystal's structure and ground state.", "In our tests on five chlorides and bromides, the gap in r²SCAN with a U was up to 1.5 eV too narrow. We have tested no fluoride, whose gap may be several eV too narrow.", "r²SCAN+U can choose the wrong magnetic order, or give one to a crystal that really has none.", "Where Cu is beyond divalent, the gap and the moments can be false: r²SCAN with a U gave both to LaCuO₃, whose films are paramagnetic metals (Wang et al., arXiv:2504.07369, 2025)."], "caution": "Some of these results are doubtful; see the notes after them.", "structure": {"cell": {"a": 4.41, "b": 5.182, "c": 6.922, "alpha": 86.26, "beta": 89.48, "gamma": 86.15}, "sites": [["Cu", "1a", 0, 0, 0], ["Hg", "2i", 0.4116, 0.5211, 0.7418], ["Ni", "1b", 0, 0, 0.5], ["F", "2i", 0.108, 0.283, 0.2957], ["F", "2i", 0.1413, 0.1431, 0.7573], ["F", "2i", 0.3354, 0.7492, 0.0129], ["F", "2i", 0.3673, 0.7735, 0.4644]], "relaxed_in": "r²SCAN+U (U = 3 eV on Cu and 2.4 eV on Ni)", "starting_structure": "a calculated one from the Alexandria database"}, "values": {"filled_shells": {"Cu 3d": {"electrons_per_atom": 9.1, "centre_eV": -3.1, "lower_mark_eV": -5.5, "upper_mark_eV": -1.4}, "Hg 5d": {"electrons_per_atom": 9.9, "centre_eV": -3.89, "lower_mark_eV": -5.5, "upper_mark_eV": -1.4}, "Ni 3d": {"electrons_per_atom": 8.1, "centre_eV": -1.66, "lower_mark_eV": -4.6, "upper_mark_eV": -0.3}, "F 2p": {"electrons_per_atom": 5.7, "centre_eV": -2.92, "lower_mark_eV": -5.3, "upper_mark_eV": -0.9}}, "shares_within_0.3_eV_of_the_valence_band_top_percent": {"Ni 3d": 50, "F 2p": 41, "Hg 5d": 7, "Cu 3d": 1, "the rest": 1}, "shares_within_0.3_eV_of_the_conduction_band_bottom_percent": {"F 2p": 11, "Cu 3d": 5, "the rest": 84}, "shares_of_the_highest_filled_state_percent": {"F 2p": 54, "Ni 3d": 33, "Hg 5d": 10, "Cu 3d": 2, "the rest": 1}, "shares_of_the_lowest_empty_state_percent": {"F 2p": 8, "Cu 3d": 3, "the rest": 89}}, "ground_state": {"method": "r²SCAN+U", "program": "our DFT code", "energy_above_hull_meV_per_atom": 53, "magnetic_order": "antiferromagnetic", "kind_of_order_is_decided_in_this_method": false}, "notes_on_the_results": {"notes": ["The rest of the states lies in shells that aren't named, such as most elements' outer s, or in no orbital, as between the atoms. At the conduction-band bottom it is so large that the named shells are a poor description. Most metals' empty p shells aren't projected on, so their neighbours' counts and shares take in part of that weight.", "The remaining notes are on the crystal's structure and ground state.", "The magnetic order is undecided, since the lowest states are too close to rank with confidence.", "The electrons with a U may settle in several states, and this is the lowest that a search found in this cell."]}, "run_times": {"this_property": ["Our DFT code, r²SCAN+U single point with density of states (24 atoms, 72 k-points, 624-point k-mesh for the density of states, spin-polarised): 2.1 min on 16 vCPUs (Intel Xeon)."]}}